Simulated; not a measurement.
{"formula": "Y4SnSb2Se", "space_group": "P2/m", "property": "Bader charges", "method": {"name": "r²SCAN+rVV10, with Bader's analysis of the density", "program": "our DFT code", "known_error": "In our tests on over 100 crystals, our DFT code's and VASP's mean charges of an element differed by 0.01 e in the median, and by about 0.3 e at most, in perchlorates, where our DFT code's match a calculation with all the electrons."}, "notes": ["Sites are numbered by element in the order of the structure's list, and are given only where an element's atoms differ by 0.05 e or more.", "A Bader charge is not an oxidation state: in a salt it's usually smaller, and in an alloy it also counts how the atoms share the space.", "Our own script averages the atoms' charges, and gives any maximum of the density on a bond between two like atoms of a non-metal or metalloid to those atoms.", "Electrons between the atoms, as in an electride, count as an atom's unless the density has a maximum there.", "The values leave out spin–orbit coupling."], "structure": {"cell": {"a": 7.46, "b": 4.302, "c": 7.473, "beta": 109.31}, "sites": [["Y", "2m", 0.2451, 0, 0.7492], ["Y", "2n", 0.2454, 0.5, 0.2511], ["Sn", "1a", 0, 0, 0], ["Sb", "1e", 0.5, 0.5, 0], ["Sb", "1g", 0.5, 0, 0.5], ["Se", "1f", 0, 0.5, 0.5]], "relaxed_in": "r²SCAN+rVV10", "starting_structure": "a calculated one from the Alexandria database"}, "values": {"mean_charges_e": {"Y": 1.72, "Sn": -1.87, "Sb": -1.75, "Se": -1.5}, "charges_of_unlike_sites_e": {"Y1": 1.75, "Y2": 1.68}, "mean_basin_volumes_Å3": {"Y": 16.9, "Sn": 41.3, "Sb": 41.4, "Se": 34.8}}, "ground_state": {"method": "r²SCAN+rVV10", "program": "our DFT code", "energy_above_hull_meV_per_atom": 21, "magnetic_order": "none"}, "run_times": {"this_property": ["Our DFT code, r²SCAN+rVV10 single point with Bader charges (8 atoms, 384 k-points): 12 s on 16 vCPUs (AMD EPYC)."]}}